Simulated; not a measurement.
{"molecule": "Nb(SH)3", "what": "How tris(sulfanyl)niobium ionises, takes up an electron and breaks into ions, in the gas", "formula": "H3NbS3", "ligands": {"SH": "sulfanyl"}, "about": "Each species is calculated as one molecule in vacuum, in its lowest form found. Molecules are chosen to fill series, and some have never been made.", "series": ["The ions of M(SH)3, in the gas", "The ions of NbX3, in the gas", "The ions of Nb(SH)ₙ, in the gas", "Ions by the loss of SH from M(SH)3, in the gas", "Ions by the loss of X from NbX3, in the gas", "Ions by the loss of SH from Nb(SH)ₙ, in the gas"], "method": {"program": "PySCF 2.15.1, with density fitting. Our own code converges most of its orbitals, by direct minimisation, moves the atoms, and does some of its sums in a faster order.", "structures": "Relaxed in ωB97X-D3(BJ) and def2-TZVP (def2-SVP on C and H past 12 atoms), with core potentials beyond Kr, and with diffuse s and p functions for an anion. Differences of its forces gave the harmonic vibrations. Hirshfeld's charges and spins rest on spherical, spin-restricted Hartree–Fock atoms in their ground configurations, with fractional fillings.", "search": "A neutral's shapes, conformers and spins were searched with the learned potential OrbMol-v2, and then with DFT. Each ion was relaxed in its likely spins, first in def2-SVP, from the neutral's structure, from forms that the potential proposed and, with up to 8 atoms, from stretched and bent ones. It's the lowest form that any start reached, even if its bonds changed. Other isomers weren't searched for, and may lie lower.", "energies": "Differences of single points on those structures, with all electrons and scalar relativity (X2C), in x2c-TZVPPall with diffuse s, p and d functions (on H, x2c-TZVPall with a diffuse s). Each electronic state is the lowest found in ωB97X-D3(BJ), and the other methods start from it. Open shells are unrestricted, and so is a singlet where that was found to lower it. The main method is ωB97M-V, whose VV10 term is added after convergence, and B2GP-PLYP is a double hybrid. Each species has the spin that is lowest in ωB97M-V, unless all three other functionals put another lower. PBE0, and r²SCAN more so, tend to spread a hole or an extra electron too widely, which makes such ions too stable. An anion counts only if it holds its electron, in ωB97M-V and at its own structure, since the energy of one that doesn't depends on the basis.", "CCSD(T)": "On BHandHLYP's determinant of the same state, in x2c-QZVPPall with diffuse s to f functions (on H, x2c-TZVPPall with diffuse s and p). The empty orbitals are cut to the natural ones with fillings over about 10⁻⁴, and MP2 adds the rest. The valence is correlated, with the outer core of groups 1 to 12 and the filled d shell of groups 13 and 14. It isn't extrapolated to a complete basis.", "shared_terms": "Every method's value includes the same spin–orbit shift, from two-component X2C with Boettger's screening, in a split-valence basis, with 30% exact and 70% non-collinear Slater exchange, whose spin part is scaled where a transition metal's spin would otherwise change. In tests that scaling itself lowered a state by up to 0.14 eV (2% of an ionisation energy), and which states had it isn't recorded. The shift can also miss much of a degenerate level's lowering, which matters most in small radicals of heavy metals. Adiabatic values and thresholds are for 0 K, with the same unscaled zero-point energies. Vertical ones have none. An affinity is positive where the anion lies below the neutral.", "neutrals_whose_search_was_refined_in_PBE0-D3(BJ)_in_dft": ["SH"]}, "checks_against_measurements": ["On 24 measured vertical ionisation energies of transition metals' compounds (d⁰ and d¹⁰ halides and oxides, metallocenes and two carbonyls), ωB97M-V is off by a mean of 0.22 eV (2.3%), which passes the limit of 5% that was set beforehand, as do its trends. It had no case like this one, so this counts as unchecked.", "On 23 measured adiabatic ionisation energies of transition metals' compounds (small oxides, carbonyls, Cp compounds and three monofluorides), ωB97M-V is off by a mean of 0.22 eV (2.9%), which passes the limit of 5% that was set beforehand, as do its trends. It had no case like this one, so this counts as unchecked.", "On 36 measured adiabatic electron affinities of transition metals' compounds (mostly oxides and carbonyls, with only two halides), ωB97M-V is off by a mean of 0.20 eV (9.8%), which passes the limit of 12% that was set beforehand, as do its trends. It had no case like this one, so this counts as unchecked.", "On 14 measured vertical detachment energies (two thirds of them of metal halides' closed-shell anions), ωB97M-V is off by a mean of 0.13 eV (2.7%), but that is too few to judge. It gave no value for 1 more. Its mean signed error is -2.0%, and its largest is 0.22 eV. Its differences between related molecules are 17% off, and 5 of the 5 that are clearly not zero have the right sign. The other methods' mean errors are PBE0-D3(BJ) 11.1% on 14, r²SCAN-D4 15.0% on 14, B2GP-PLYP-D3(BJ) 5.4% on 14, CCSD(T) 1.2% on 14.", "On 16 measured thresholds of dissociative ionisation (of halomethanes, three hydrides and three carbonyls), ωB97M-V is off by a mean of 0.25 eV (2.1%), which passes the limit of 3% that was set beforehand, as do its trends. It had no case like this one, so this counts as unchecked.", "Vertical affinities and the other thresholds have no check of their own."], "check_of_the_search": "120 of these molecules, of up to 25 atoms, were drawn at random and calculated again from other starts, with twice the search. Of 63 main-group ones, 59 kept their ionisation energies and adiabatic affinity within 0.05 eV (about 0.5% of an ionisation energy), and in 1 a value changed by over 0.2 eV or only one search found the ion. Of 57 with a transition metal, 54 kept their ionisation energies and adiabatic affinity within 0.05 eV (about 0.5% of an ionisation energy), and in none a value changed by over 0.2 eV or only one search found the ion.", "check_in_a_second_code": "Psi4 1.11 repeated ωB97M-V's single points for 56 small molecules drawn at random, from its own first guess and with no search for the electronic state. Of 99 adiabatic ionisation energies and affinities, 88 agree within 0.02 eV (about 0.2% of an ionisation energy, or 1% of an affinity), and 9 differ by over 0.1 eV. In 8 of those Psi4's total energies are the higher, as they would be if it stopped in a higher state. The median difference is 0.3 meV. ", "doubts": ["Some of these results are doubtful; see the notes after them."], "ionisation": {"vertical_ionisation_energy": {"eV": {"ωB97M-V": 7.87, "PBE0-D3(BJ)": 7.81, "r²SCAN-D4": 7.7, "B2GP-PLYP-D3(BJ)": 7.67, "CCSD(T)": 7.79}, "agreement": "They agree on its sign, and span 0.20 eV (3% of ωB97M-V's).", "of_which_eV": {"spin–orbit": -0.01}}, "adiabatic_ionisation_energy": {"eV": {"ωB97M-V": 7.45, "PBE0-D3(BJ)": 7.37, "r²SCAN-D4": 7.27, "B2GP-PLYP-D3(BJ)": 7.22, "CCSD(T)": 7.35}, "agreement": "They agree on its sign, and span 0.23 eV (3% of ωB97M-V's).", "of_which_eV": {"zero-point": 0.01, "spin–orbit": 0.0}}, "the_ion's_relaxation_from_the_neutral's_structure_in_ωB97M-V_eV": -0.44, "the_orbital_that_is_emptied_in_ωB97M-V": {"percent_on": {"Nb 4d": 80, "Nb 5s": 11}, "rms_radius_Å": 1.4, "without_that_electron_it_is_a": "doublet"}}, "attachment": {"vertical_electron_affinity": {"eV": {"ωB97M-V": 1.31, "PBE0-D3(BJ)": 1.3, "r²SCAN-D4": 1.22, "B2GP-PLYP-D3(BJ)": 1.19, "CCSD(T)": 1.27}, "agreement": "They agree on its sign, and span 0.12 eV (9% of ωB97M-V's).", "of_which_eV": {"spin–orbit": 0.0}}, "adiabatic_electron_affinity": {"the_ion_is": "rearranged", "eV": {"ωB97M-V": 3.12, "PBE0-D3(BJ)": 3.02, "r²SCAN-D4": 3.1, "B2GP-PLYP-D3(BJ)": 3.29, "CCSD(T)": 3.32}, "agreement": "They agree on its sign, and span 0.30 eV (10% of ωB97M-V's).", "of_which_eV": {"zero-point": 0.04, "spin–orbit": 0.0}}, "anion's_vertical_detachment_energy": {"the_ion_is": "rearranged", "eV": {"ωB97M-V": 2.6, "PBE0-D3(BJ)": 2.5, "r²SCAN-D4": 2.37, "B2GP-PLYP-D3(BJ)": 2.25, "CCSD(T)": 2.39}, "agreement": "They agree on its sign, and span 0.35 eV (13% of ωB97M-V's).", "of_which_eV": {"spin–orbit": 0.0}}, "the_ion's_relaxation_from_the_neutral's_structure_in_ωB97M-V_eV": -1.77, "the_extra_electron's_orbital_in_the_relaxed_anion_in_ωB97M-V": {"percent_on": {"Nb 4d": 81, "S 3p": 10}, "rms_radius_Å": 1.6, "without_that_electron_it_is_a": "singlet"}, "notes": ["Nb(SH)3⁻ has 1 stretched or broken S–H bond (3.14 Å) and 1 new Nb–H contact at a bonding distance (1.78 Å).", "A spectrum is unlikely to show the adiabatic value, since that form is so unlike the neutral, and a barrier may lie between them.", "In the search's def2-SVP, the lowest form with the neutral's bonds is a quartet 1.3 eV higher, which may not be a minimum."]}, "breaking": {"a_threshold_is": "The least energy that an electron has to bring, for two parts at rest in their lowest forms. An ion can appear later than that, since no barrier or rate of breaking is calculated, and attachment happens only at the molecule's resonances, which aren't calculated either. A negative threshold means that the step gives out energy. To break a bond into neutrals or an ion pair, an electron usually has to excite the molecule first, which can take several eV more than the energy given. Only the breaks that are listed were calculated, and another, such as one within a ligand or the loss of H2 or HX, may need less.", "breaks": [{"parts": [{"species": "Nb(SH)2", "name": "bis(sulfanyl)niobium", "spins": {"Nb(SH)2": "quartet", "Nb(SH)2⁺": "triplet", "Nb(SH)2⁻": "quintet"}, "in_ωB97M-V_eV": {"adiabatic ionisation energy": 7.35, "adiabatic electron affinity": 1.43}}, {"species": "SH", "name": "sulfanyl radical", "spins": {"SH": "doublet", "SH⁺": "triplet", "SH⁻": "singlet"}, "in_ωB97M-V_eV": {"adiabatic ionisation energy": 10.39, "adiabatic electron affinity": 2.27}}], "thresholds": [{"bond dissociation energy at 0 K": "Nb(SH)3 → Nb(SH)2 + SH", "eV": {"ωB97M-V": 3.51, "PBE0-D3(BJ)": 3.54, "r²SCAN-D4": 3.58, "B2GP-PLYP-D3(BJ)": 3.6, "CCSD(T)": 3.54}, "agreement": "They agree on its sign, and span 0.09 eV (3% of ωB97M-V's).", "of_which_eV": {"zero-point": -0.11, "spin–orbit": -0.02}}, {"dissociative ionisation": "e⁻ + Nb(SH)3 → Nb(SH)2⁺ + SH + 2 e⁻", "eV": {"ωB97M-V": 10.86, "PBE0-D3(BJ)": 10.83, "r²SCAN-D4": 10.8, "B2GP-PLYP-D3(BJ)": 10.8, "CCSD(T)": 10.87}, "agreement": "They agree on its sign, and span 0.07 eV (1% of ωB97M-V's).", "of_which_eV": {"zero-point": -0.08, "spin–orbit": -0.02}, "dissociation_energy_of_Nb(SH)3⁺_into_these_in_ωB97M-V_eV": 3.41}, {"dissociative ionisation": "e⁻ + Nb(SH)3 → Nb(SH)2 + SH⁺ + 2 e⁻", "eV": {"ωB97M-V": 13.89, "PBE0-D3(BJ)": 13.89, "r²SCAN-D4": 13.95, "B2GP-PLYP-D3(BJ)": 13.89, "CCSD(T)": 13.89}, "agreement": "They agree on its sign, and span 0.06 eV (0% of ωB97M-V's).", "of_which_eV": {"zero-point": -0.11, "spin–orbit": 0.0}, "dissociation_energy_of_Nb(SH)3⁺_into_these_in_ωB97M-V_eV": 6.44}, {"dissociative attachment": "e⁻ + Nb(SH)3 → Nb(SH)2⁻ + SH", "eV": {"ωB97M-V": 2.07, "PBE0-D3(BJ)": 2.05, "r²SCAN-D4": 2.11, "B2GP-PLYP-D3(BJ)": 2.22, "CCSD(T)": 2.1}, "agreement": "They agree on its sign, and span 0.17 eV (8% of ωB97M-V's).", "of_which_eV": {"zero-point": -0.1, "spin–orbit": -0.02}, "dissociation_energy_of_Nb(SH)3⁻_into_these_in_ωB97M-V_eV": 5.19}, {"dissociative attachment": "e⁻ + Nb(SH)3 → Nb(SH)2 + SH⁻", "eV": {"ωB97M-V": 1.24, "PBE0-D3(BJ)": 1.35, "r²SCAN-D4": 1.37, "B2GP-PLYP-D3(BJ)": 1.43, "CCSD(T)": 1.3}, "agreement": "They agree on its sign, and span 0.19 eV (15% of ωB97M-V's).", "of_which_eV": {"zero-point": -0.11, "spin–orbit": 0.0}, "dissociation_energy_of_Nb(SH)3⁻_into_these_in_ωB97M-V_eV": 4.36}, {"ion pair": "e⁻ + Nb(SH)3 → Nb(SH)2⁺ + SH⁻ + e⁻", "eV": {"ωB97M-V": 8.6, "PBE0-D3(BJ)": 8.64, "r²SCAN-D4": 8.6, "B2GP-PLYP-D3(BJ)": 8.63, "CCSD(T)": 8.62}, "agreement": "They agree on its sign, and span 0.04 eV (0% of ωB97M-V's).", "of_which_eV": {"zero-point": -0.09, "spin–orbit": 0.0}}]}], "notes": ["In ωB97M-V the lowest dissociative ionisation here is e⁻ + Nb(SH)3 → Nb(SH)2⁺ + SH + 2 e⁻, at 10.86 eV. It's the lowest in the other methods too.", "In ωB97M-V the lowest dissociative attachment here is e⁻ + Nb(SH)3 → Nb(SH)2 + SH⁻, at 1.24 eV. It's the lowest in the other methods too."]}, "structures": [{"species": "Nb(SH)3", "spin": "triplet", "⟨S²⟩_in_ωB97M-V": 2.01, "spins_relaxed": ["singlet", "triplet"], "electronic_energies_of_other_low_spins_over_this_one_eV": {"singlet": {"ωB97M-V": 0.28, "PBE0-D3(BJ)": 0.31, "r²SCAN-D4": 0.26, "B2GP-PLYP-D3(BJ)": 0.28, "note": "This is a mixture of spins (⟨S²⟩ is 0.98 in ωB97M-V), so the pure singlet's gap may differ much. It's probably about twice as large."}}, "starts_relaxed": {"by the learned potential": 70, "by DFT": 13}, "in_ωB97X-D3(BJ)": {"parts": [{"part": "Nb", "count": 1, "Hirshfeld_charge_e": 0.49, "Hirshfeld_spin": 1.82}, {"part": "SH", "count": 1, "distances_Å": {"Nb–S": 2.342}, "Hirshfeld_charge_e": -0.19, "Hirshfeld_spin": 0.09}, {"part": "SH", "count": 2, "distances_Å": {"Nb–S": 2.34}, "Hirshfeld_charge_e": -0.15, "Hirshfeld_spin": 0.05}], "angles_degrees": {"S–Nb–S": [114, 121]}, "zero_point_energy_eV": 0.733, "harmonic_wavenumbers_cm⁻¹": "71 92 93 156 273 276 364 400 421 483 542 564 2688 2689 2714", "atoms_Å": "Nb 0.000 0.000 0.000; S -1.225 1.904 0.602; H -0.475 2.361 1.619; S -0.173 -1.779 1.510; H -1.517 -1.689 1.552; S 2.011 0.453 -1.107; H 1.412 1.288 -1.980"}}, {"species": "Nb(SH)3⁺", "spin": "doublet", "⟨S²⟩_in_ωB97M-V": 0.76, "spins_relaxed": ["doublet", "quartet"], "starts_relaxed": {"by the learned potential": 32, "by DFT": 8}, "in_ωB97X-D3(BJ)": {"parts": [{"part": "Nb", "count": 1, "Hirshfeld_charge_e": 0.77, "Hirshfeld_spin": 0.96}, {"part": "SH", "count": 2, "distances_Å": {"Nb–S": 2.279}, "Hirshfeld_charge_e": 0.07, "Hirshfeld_spin": -0.01}, {"part": "SH", "count": 1, "distances_Å": {"Nb–S": 2.264}, "Hirshfeld_charge_e": 0.07, "Hirshfeld_spin": 0.05}], "angles_degrees": {"S–Nb–S": [107, 111, 113]}, "zero_point_energy_eV": 0.741, "harmonic_wavenumbers_cm⁻¹": "74 89 120 172 243 314 416 444 460 494 546 586 2624 2664 2709", "atoms_Å": "Nb 0.000 0.000 0.000; S -0.632 2.143 0.453; H -1.102 1.891 1.689; S 0.101 -1.292 1.856; H -0.796 -2.182 1.361; S 2.042 -0.073 -0.994; H 1.666 0.910 -1.844"}}, {"species": "Nb(SH)3⁻", "spin": "doublet", "⟨S²⟩_in_ωB97M-V": 0.76, "spins_relaxed": ["doublet", "quartet"], "starts_relaxed": {"by the learned potential": 56, "by DFT": 14}, "in_ωB97X-D3(BJ)": {"parts": [{"part": "Nb", "count": 1, "Hirshfeld_charge_e": 0.35, "Hirshfeld_spin": 0.87}, {"part": "SH", "count": 1, "distances_Å": {"Nb–S": 2.408}, "Hirshfeld_charge_e": -0.34, "Hirshfeld_spin": 0.09}, {"part": "SH", "count": 1, "distances_Å": {"Nb–S": 2.42}, "Hirshfeld_charge_e": -0.3, "Hirshfeld_spin": 0.03}, {"part": "SH", "count": 1, "distances_Å": {"Nb–S": 2.17}, "Hirshfeld_charge_e": -0.72, "Hirshfeld_spin": 0.02}], "angles_degrees": {"S–Nb–S": [112, 116, 118]}, "zero_point_energy_eV": 0.694, "harmonic_wavenumbers_cm⁻¹": "88 102 111 232 265 333 336 378 503 509 574 605 1745 2690 2721", "atoms_Å": "Nb 0.000 0.000 0.000; S -1.325 1.827 0.840; H -0.917 1.842 2.121; S -0.630 -2.113 0.996; H -1.943 -1.862 0.859; S 2.118 0.399 -0.255; H -0.687 0.133 -1.635"}}], "notes_on_the_results": {"doubts": ["The triplet of Nb(SH)2⁻ lies too close to its quintet to be sure of its spin.", "In ωB97M-V the neutral is 0.48 eV lower at the anion's structure than at its own, so it has a lower form."]}, "run_times": ["search over shapes, conformers and spins, with the learned potential OrbMol-v2, 2 runs (5 to 7 atoms): 28 to 41 s each on 4 vCPUs (AMD EPYC).", "ωB97X-D3(BJ) relaxations of a neutral species, with its vibrations, and its single points in four functionals and with spin–orbit coupling, and its ions at that structure, its Hartree–Fock orbitals and its dipole in small fields, in PySCF, 3 runs (2 to 7 atoms): 40 to 1,677 s each on 4 vCPUs (AMD EPYC).", "CCSD(T) in a quadruple-zeta basis, in PySCF, 6 runs (7 atoms): 241 to 1,736 s each on 16 vCPUs (AMD EPYC, Intel Xeon).", "search over the ions' shapes, conformers and spins, with the learned potential OrbMol-v2, 2 runs (5 to 7 atoms): 47 to 52 s each on 4 vCPUs (AMD EPYC).", "ωB97X-D3(BJ) relaxations of a cation, with its vibrations, and its single points in four functionals and with spin–orbit coupling, in PySCF, 3 runs (2 to 7 atoms): 25 to 1,158 s each on 4 vCPUs (AMD EPYC, Intel Xeon).", "ωB97X-D3(BJ) relaxations of an anion, with its vibrations, and its single points in four functionals and with spin–orbit coupling, in PySCF, 3 runs (2 to 7 atoms): 28 to 1,193 s each on 4 vCPUs (AMD EPYC).", "CCSD(T) in a quadruple-zeta basis, in PySCF, 6 runs (5 atoms): 200 to 506 s each on 8 vCPUs (AMD EPYC).", "CCSD(T) in a quadruple-zeta basis, in PySCF, 3 runs (2 atoms): 8 to 18 s each on 4 vCPUs (AMD EPYC)."]}